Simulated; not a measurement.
{"formula": "YHf2Ni9", "space_group": "R-3m", "property": "orbital make-up of the electronic states", "method": {"name": "r²SCAN, with Löwdin's projections of the states", "program": "our DFT code", "known_error": "In our tests on 61 crystals, our DFT code and VASP agreed within 0.05 eV on a centre and 1 point on a share nine times in ten, but another choice of orbitals often changes a share by 10 to 60% of itself, and typically moves a centre by 0.1 eV, or by 0.3 for an early metal's d and 0.7 for a metal's p."}, "notes": ["Our DFT code projects the states on free atoms' orbitals, made orthogonal by Löwdin's method, and our own script averages over energy, so counts and shares are approximate.", "A shell's centre is the mean energy of the middle 80% of its filled states, over all its element's atoms, and its marks are the means around their 10% and 90% points. Its count includes its share of the bonds, so a formally empty shell has one too.", "Energies are from the Fermi level, and states are counted down to −12 eV, or −17 for Y 4d and Hf 5d. A shell may have gaps between its marks, so its centre is a mean and needn't be a level. Weight in a distant band can pull a mark far out, and the centre too.", "Densities of states are of both spins, and are converged to about 5%, except beside narrow peaks and in dips. Those at the Fermi level are averaged over about 0.1 eV, so beside a steep edge they take in its tail.", "The rest of the states lies in shells that aren't named, such as most elements' outer s, or in no orbital, as between the atoms. Most metals' empty p shells aren't projected on, so their neighbours' counts and shares take in part of that weight.", "The d shell of Y is wide enough to take in part of the neighbours' states, so its weight in the filled states and at the Fermi level can be too high.", "These states are calculated without spin–orbit coupling, which would split Hf 5d."], "caution": "The crystal's structure or ground state is in some doubt; see the notes after the results.", "structure": {"cell": {"a": 4.836, "c": 23.514}, "sites": [["Y", "3a", 0, 0, 0], ["Hf", "6c", 0, 0, 0.14], ["Ni", "3b", 0, 0, 0.5], ["Ni", "6c", 0, 0, 0.3338], ["Ni", "18h", 0.1642, 0.8358, 0.2478]], "relaxed_in": "r²SCAN", "starting_structure": "a calculated one from the Alexandria database"}, "values": {"filled_shells": {"Y 4d": {"electrons_per_atom": 2.3, "centre_eV": -2.75, "lower_mark_eV": -5.0, "upper_mark_eV": -0.5}, "Hf 5d": {"electrons_per_atom": 3.1, "centre_eV": -2.91, "lower_mark_eV": -5.0, "upper_mark_eV": -0.8}, "Ni 3d": {"electrons_per_atom": 8.8, "centre_eV": -2.05, "lower_mark_eV": -3.7, "upper_mark_eV": -0.6}}, "states_at_the_fermi_level_per_eV_per_atom": 0.77, "mean_states_per_eV_per_atom_in_ranges_from_the_fermi_level": {"−1.5 to 0 eV": 1.8, "−0.3 to 0 eV": 1.17, "0 to 0.3 eV": 0.55, "0 to 1.5 eV": 0.74}, "shares_at_the_fermi_level_percent": {"Ni 3d": 75, "Hf 5d": 9, "Y 4d": 4, "the rest": 12}, "states_at_the_fermi_level_per_eV_per_atom_of_its_element": {"Y 4d": 0.33, "Hf 5d": 0.42, "Ni 3d": 0.77}}, "ground_state": {"method": "r²SCAN", "program": "our DFT code", "energy_above_hull_meV_per_atom": 40, "magnetic_order": "ferromagnetic", "kind_of_order_is_decided_in_this_method": false}, "notes_on_the_results": {"notes": ["Within 1.5 eV of the Fermi level the density of states, per eV and atom and averaged over about 0.1 eV, is highest (2.47) at −1.25 eV. Within 1.5 eV of the Fermi level it is lowest (0.49) at +0.20 eV.", "The remaining notes are on the crystal's structure and ground state.", "The magnetic order is undecided, since the lowest states are too close to rank with confidence. DFT often gives a metal weak moments that the real one lacks, so this one's may not be real."]}, "run_times": {"this_property": ["Our DFT code, r²SCAN single point with density of states (12 atoms, 9×9×9 k-mesh, 16×16×16 k-mesh for the density of states, spin-polarised): 4.6 min on 16 vCPUs (Intel Xeon)."]}}